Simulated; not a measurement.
{"formula": "Ba2GdTaO6", "space_group": "C2/m", "property": "Mössbauer parameters", "of": {"nucleus": "155Gd"}, "method": {"name": "r²SCAN", "program": "dft", "known_error": "In our tests its isomer shifts missed 17 measured ones by 0.02 mm/s on average, of a range of 0.7."}, "notes": ["The parameters are for atoms at rest. Velocities are for the γ ray of 86.5 keV. The coupling is eQVzz, for the ground level's tabulated quadrupole moment Q of +1270 mb (Stone, IAEA, INDC(NDS)-0833, 2021).", "The isomer shift is against a source in SmPd₃, from the density at the nucleus by a straight line that is fitted to the measured shifts of 17 sites. Thirteen of those sites are in closely related silicides, and none is in an oxide. In our tests on three metals, Vzz was 0.4 to 1.6 times the measured one.", "Spin–orbit coupling is left out, which can move the gradients at and beside Gd and Ta. In our tests it moved some heavy elements' by next to nothing, and Bi's in Bi₂Se₃ by over half.", "The gradients are those of the magnetic state, whose order, uneven filling of the orbitals or slight distortion can give a site a gradient or an asymmetry that the structure's symmetry forbids.", "Where the asymmetry is near 1, the signs and Vzz's axis say little.", "The remaining notes are on the crystal's structure and ground state.", "In a wide-gap oxide of Ti, V, Nb, Ta, Mo or W, the gap in r²SCAN is typically 0 to 15% below the measured edge of absorption, by our tests.", "With spin–orbit coupling a gap in r²SCAN is usually too narrow, so it needn't be nearer the real one than the gap without.", "r²SCAN can choose the wrong magnetic order, or give one to a crystal that really has none."], "caution": "The crystal's structure or ground state is in some doubt; see the notes after the results.", "values": {"sites": {"Gd": {"isomer_shift_mm_per_s": 0.45, "quadrupole_coupling_mm_per_s": -0.83, "Vzz_1e21_V_per_m2": -1.89, "asymmetry": 0.94, "Vzz_axis": "at 46° to its shortest bond (to O)"}}}, "structure": {"cell": {"a": 10.399, "b": 6.007, "c": 6.037, "beta": 125.36}, "sites": [["Ba", "4i", 0.2495, 0, 0.7474], ["Gd", "2a", 0, 0, 0], ["Ta", "2d", 0, 0.5, 0.5], ["O", "4i", 0.267, 0, 0.2195], ["O", "8j", 0.0247, 0.2656, 0.2924]], "relaxed_in": "r²SCAN", "starting_structure": "a calculated one from the Open Quantum Materials Database"}, "ground_state": {"method": "r²SCAN", "program": "dft", "energy_above_hull_meV_per_atom": 0, "magnetic_order": "ferromagnetic", "kind_of_order_is_decided_in_this_method": false}, "notes_on_the_results": {"notes": ["No hyperfine field is given, since in our tests at Eu and Gd its contact part was 3 to 8 times the whole measured field.", "The remaining notes are on the crystal's structure and ground state.", "The magnetic order is undecided, since the lowest states are too close to rank with confidence.", "The gap depends on the order: in r²SCAN and on the same k-points, another state, with opposed spins and no net moment, has a gap that is 0.21 eV wider."]}, "run_times": {"this_property": ["r²SCAN single point with electric field gradients (10 atoms, 6×6×6 k-mesh, spin-polarised): 23 s on 16 vCPUs (Intel Xeon)."]}}